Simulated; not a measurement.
{"property": "adsorption energy", "adsorbate": "HBr", "adsorbate_name": "hydrogen bromide", "adsorbate_formula": "HBr", "surface": "bare NiSi(010), in the setting Pnma, whose b is the shortest axis", "series": ["Adsorption of the hydrides of Ge, As, Se and Br on bare NiSi(010), in the setting Pnma, whose b is the shortest axis, changing the element", "Adsorption of the hydrogen halides on bare NiSi(010), in the setting Pnma, whose b is the shortest axis, changing the halogen", "Adsorption of HBr on bare silicides and aluminides, changing the compound"], "definition": "The energy of the slab with one adsorbate, less those of the relaxed clean slab and the free adsorbate, so that a negative one means binding. It has no zero-point, thermal or spin–orbit term.", "method": "Plane-wave PAW DFT, with a dipole correction and Gaussian smearing of 0.2 eV, extrapolated to none. r²SCAN+rVV10 relaxed the slabs at a cutoff of 570 eV with a shifted 2×2 mesh, and their energies are single points with a shifted 3×3 mesh. rev-vdW-DF2, vdW-DF2 and RPBE each relaxed the lowest structure and its references again, with no search of its own (so a looser form may be lower in it) and with the slab scaled to its own lattice, at 510 eV (570 for vdW-DF2). The free adsorbate is in a box, at Γ with 0.01 eV of smearing. The DFT code's cutoffs are the middle of a smooth edge, and its single points have its search for lower electronic states. The slab's runs have no spin.", "slab": "The slab was cut from the bulk crystal, with 5 atomic layers. The lowest 2 are held at the bulk's places. Its cell has 40 Ni and 40 Si, and one adsorbate on one side, which is 0.89 per nm².", "search": "The learned potential PET-MAD with D3 and another learned potential proposed poses from 208 starts and 24 further moves. DFT took a few steps in 12 trials, and went on to relax 5. The search was for the whole molecule, and didn't look for its reactions, whose products may lie much lower. Starts were put in contact, so a barrier may lie between the gas and a structure here.", "known_errors": "This sort of face wasn't checked against measurements. On others r²SCAN+rVV10 mostly bound small adsorbates too strongly, with mean errors of 23% for atoms, radicals and CO on bare metals, 31% for other molecules there and 41% on bare conducting compounds. Against the RPA on its own structures, on Cu, Ru, Mo and TiN, r²SCAN+rVV10 bound molecules more strongly by 0.42 eV on average (44%, in 38 cases), and atoms and radicals by 0.45 eV (12%, in 17). rev-vdW-DF2 did so by 21% and 13%. In 70 random cases, two searches that were at least as thorough as this one differed by over 0.05 eV in five (by up to 1.2 eV, or about 50%), and in a sixth only one of them found a minimum with the molecule whole. So a lower structure is missed in a few per cent or more. In 25 cases, 1.3 to 2 times the area moved the energy by 0.02 eV on average (1%), and 0.19 at most. On ten metallic faces two more held layers moved CO's and O's energies by 0.06 eV on average (2%), and by 0.13 at most.", "notes": ["This five-layer slab takes a (1×2) distortion of up to 0.5 Å, which is calculated and not a measured one, and an adsorbate can change it.", "The energies here count from a higher, metastable form."], "adsorption_energy_eV": {"r²SCAN+rVV10": -0.43, "rev-vdW-DF2": -0.27, "vdW-DF2": -0.19, "RPBE": -0.02}, "agreement": "The 4 functionals agree on the sign. They span 0.41 eV, or 95% of r²SCAN+rVV10's value.", "lower_product_from_another_start": {"about": "So in r²SCAN+rVV10 the whole adsorbate is at best metastable. The barrier to this wasn't calculated and may be high, and other products may lie lower.", "binding": "It is split into Br (bonded to the surface's Si) and H (bonded to the surface's Si). Within the adsorbate 1 Br–H bond opened.", "energy_from_the_same_zero_eV": {"r²SCAN+rVV10": -2.37, "rev-vdW-DF2": null, "vdW-DF2": -1.81, "RPBE": -1.72}, "why_null": {"rev-vdW-DF2": "In that functional the slab distorted far from the adsorbate, so its energy isn't that of binding alone."}}, "in_r²SCAN+rVV10": {"geometry": {"about": "A bond here is a distance within 0.4 Å of the sum of two covalent radii, or 0.3 Å with H.", "binding": "Its Br is bonded to 1 Ni of the surface.", "bonds_to_the_surface": {"adsorbate Br to surface Ni": {"ang": [2.58], "bond_index_ICOBI": [0.16]}}, "height_of_its_lowest_Br_over_the_outermost_Ni_and_Si_ang": 2.58, "its_most_changed_bonds_free_and_adsorbed_ang": {"Br–H": [[1.418, 1.434]]}, "largest_move_in_the_slab_but_for_H_ang": {"Ni": 0.18}, "shortest_distance_to_its_periodic_images_ang": 9.0}, "parts_of_the_energy_eV": {"straining_the_slab": 0.06, "straining_the_adsorbate": 0.0, "joining_the_two_in_those_shapes": -0.49}, "rVV10's_term_within_the_whole_eV": -0.18, "bader_charges_e": {"net_on_the_adsorbate's_atoms": 0.03, "at_its_closest_bonds_before_and_after": {"adsorbate Br": [-0.13, -0.11], "surface Ni": [-0.53, -0.38]}}, "dipole_of_the_free_adsorbate_debye": 0.83, "work_function_clean_and_covered_eV": [4.81, 4.33], "d_band_centre_of_the_clean_site_from_the_fermi_level_eV": {"Ni": -1.97}, "vibrations": {"about": "Harmonic and unscaled. The slab is fixed but for atoms bonded to the adsorbate (unless 6.5 or more times as heavy as their partner), so some modes are partly the slab's. The zero-point change is with all of it fixed. The adsorbed list has only modes with over 12% of their kinetic energy on the adsorbate, so it may lack the Br–Ni stretching against the surface, in which mostly the slab's lighter atom moves. Modes against the surface are rough, and those under 100 cm⁻¹ aren't listed.", "free_per_cm": [2640], "adsorbed_per_cm": [2484, 376, 153], "change_of_zero_point_energy_on_adsorption_eV": 0.03}, "structure": {"about": "In Å, from the slab's nearest atom, with z along the outward normal.", "cell_ang": [[10.179, 0.0, 0.0], [0.0, 11.095, 0.0], [0.0, 0.0, 24.0]], "adsorbate": ["Br -0.72 -0.62 2.40", "H 0.49 -1.01 3.07"], "nearest_atoms_of_the_slab": ["Ni 0.00 0.00 0.00", "Ni -2.52 0.71 -0.26", "Si 1.71 -1.46 -0.20", "Si -3.38 -1.47 -0.18", "Si -0.74 2.23 -0.19", "Si -1.43 -0.89 -1.57", "Ni 2.59 0.69 -0.25", "Si -0.84 -4.22 -0.12", "Ni 0.12 -2.57 -1.54", "Si 0.96 0.91 -1.80"]}}, "as_the_other_functionals_relaxed_it": {"rev-vdW-DF2": {"lattice_longer_by_percent": 0.9, "bond_from_its_Br_to_Ni_ang": 2.7, "clean_slab's_largest_move_from_r²SCAN+rVV10's_scaled_one_ang": 0.5}, "vdW-DF2": {"lattice_longer_by_percent": 4.0, "binding": "No atom of it is within bonding distance of the surface, and it has no ordinary hydrogen bond.", "distance_from_its_Br_to_Ni_ang": 3.71, "clean_slab's_largest_move_from_r²SCAN+rVV10's_scaled_one_ang": 0.5}, "RPBE": {"lattice_longer_by_percent": 1.8, "binding": "No atom of it is within bonding distance of the surface, and it has no ordinary hydrogen bond.", "distance_from_its_Br_to_Si_ang": 4.84}}, "orbital_levels_from_the_vacuum_eV": {"about": "An empty level within 1.2 eV of the vacuum is left out.", "r²SCAN+rVV10": {"free_adsorbate": {"highest_filled": -7.74}}}, "runs_below": "They are those on the slab with its adsorbate, and any that ran out of memory. The references' had like inputs, and are left out with their warnings. The first steps were stopped after six on purpose, which the DFT code can call a failure.", "run_times": ["relaxations with a learned potential, and not DFT (82 atoms): 17 s on one shared H100.", "search for poses with the learned potential PET-MAD-S 1.6.0 and D3 (82 atoms): 447 s on 16 vCPUs (Intel Xeon).", "r²SCAN+rVV10 first steps from several poses in the DFT code, 4 runs (82 atoms): 203 to 534 s each on 8 vCPUs (AMD EPYC).", "r²SCAN+rVV10 relaxation, 4 runs (82 atoms): 124 to 496 s each on 8 vCPUs (AMD EPYC).", "r²SCAN+rVV10 forces at displaced structures, for vibrations, in the DFT code (82 atoms): 692 s on 8 vCPUs (AMD EPYC).", "r²SCAN+rVV10 single point, 2 runs (82 atoms): 216 to 655 s each on 8 vCPUs (AMD EPYC, Intel Xeon).", "rev-vdW-DF2 relaxation, 2 runs (82 atoms): 205 to 272 s each on 8 vCPUs (AMD EPYC, Intel Xeon).", "rev-vdW-DF2 single point, 2 runs (82 atoms): 69 to 266 s each on 8 vCPUs (AMD EPYC, Intel Xeon).", "vdW-DF2 relaxation, 2 runs (82 atoms): 297 to 390 s each on 8 vCPUs (AMD EPYC, Intel Xeon).", "vdW-DF2 single point, 2 runs (82 atoms): 74 to 103 s each on 8 vCPUs (AMD EPYC).", "RPBE relaxation, 2 runs (82 atoms): 186 to 775 s each on 8 vCPUs (Intel Xeon).", "RPBE single point, 2 runs (82 atoms): 65 to 81 s each on 8 vCPUs (AMD EPYC)."]}